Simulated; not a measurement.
{"formula": "Ba6Ag2Al", "space_group": "Fmmm", "property": "magnetic moments under pressure", "method": {"name": "r²SCAN+rVV10, from cells of slightly less and more volume with the shape and atoms relaxed, at 0 K", "program": "dft", "known_error": "In our tests of r²SCAN on three strongly magnetic metals, the net moment's fall with pressure was within 12% of the measured one in two of them, but three times too small in YFe₂, and in 29 crystals whose d ln m/d ln V was 1 or more, another meta-GGA found no magnetic order in half, and typically differed by a factor of two in the rest."}, "notes": ["Its molecules, chains or layers are only weakly bound to one another, so the modulus, and any slope per GPa, is rough."], "caution": "Some of these results are doubtful; see the notes after them.", "structure": {"cell": {"a": 5.851, "b": 15.304, "c": 17.473}, "sites": [["Ba", "8h", 0, 0.371, 0], ["Ba", "16m", 0, 0.125, 0.1683], ["Ag", "8i", 0, 0, 0.3387], ["Al", "4a", 0, 0, 0]], "relaxed_in": "r²SCAN+rVV10", "starting_structure": "a calculated one from the Alexandria database"}, "values": {"log_moment_slope_with_log_volume": 0.89, "hydrostatic_bulk_modulus_GPa": 15.8}, "ground_state": {"method": "r²SCAN+rVV10", "program": "dft", "energy_above_hull_meV_per_atom": 17, "magnetic_order": "ferromagnetic", "kind_of_order_is_decided_in_this_method": false}, "notes_on_the_results": {"notes": ["With 2% less and more volume (steps of 0.02 in ln V), and the shape and atoms relaxed, in the same magnetic order, the pressure changes by +0.33 and −0.31 GPa, which is a bulk modulus of 15.8 GPa. Each 1% of volume changes a by 0.29%, b by 0.44% and c by 0.28%.", "The integral of the spin density's size, which is 0.10 μB per atom, changes by −1.70% when squeezed and by +1.87% when stretched, so d ln m/d ln V is 0.89. The net moment changes by +0.024 and −0.017 μB per formula unit.", "Its elastic constants didn't settle whether the structure is mechanically stable, and these results are for it with its symmetry kept.", "The remaining notes are on the crystal's structure and ground state.", "The magnetic order is undecided, since no order with opposed spins was tried. DFT often gives a metal weak moments that the real one lacks, so this one's may not be real."]}, "run_times": {"this_property": ["r²SCAN+rVV10 relaxation in a fixed cell, 6 runs (9 atoms, 324 k-points, spin-polarised): from 42 s (2 steps) to 3.4 min (3 steps) on 16 vCPUs, summing to 8.7 min."]}}